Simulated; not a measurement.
{"formula": "Zn2SiO4", "space_group": "I-42d", "property": "point defect", "of": {"defect": "interstitial O"}, "method": {"name": "HSE06 supercell at one k-point, with the atoms held where r²SCAN left them after a search in PBEsol, and corrected for its size", "program": "VASP 6.6.1, with our DFT code for the band gap and the permittivities, and pydefect 0.10.1 for the correction", "known_error": "This sort of defect wasn't checked systematically, but donors' levels deeper than 0.1 eV were 0.3 eV from measured ones on average, and anion vacancies' 0.5 eV."}, "notes": ["Charges from +2 to −2 were calculated, in a supercell of 56 atoms whose images lie 9.5 Å apart. There, at one mean-value k-point, away from Γ, VASP relaxed 18 defect structures with PBEsol, and then, with r²SCAN, the best at each charge that the defect held. A relaxation stops, often at its first step in the second functional, once it is predicted to gain under 4 meV more in the first or 8 meV in the second, and that gain is counted. One that runs out of steps may have up to 50 meV left. The size correction (after Kumagai and Oba) uses a static permittivity of 8.8 to 9.0 by axis.", "Each charge's spin was chosen in PBEsol, at a k-point that splits degenerate levels, so a higher one may be the true one. Only its likeliest places were calculated, so a lower one may have been missed. Only the nearest neighbours are listed, so longer bonds may be left out.", "The remaining notes are on the crystal's structure and ground state.", "The measured crystal that matches it was made under high pressure, and may be only metastable at normal pressure.", "A real form can lie above another if it is made at high pressure or temperature. DFT can also misrank two forms, as r²SCAN puts rutile above anatase, and hcp Co above bcc.", "The gap in r²SCAN is typically 20 to 30% too narrow, by our tests."], "caution": "Some of these results are doubtful; see the notes after them.", "structure": {"cell": {"a": 7.013, "c": 6.441}, "sites": [["Zn", "8d", 0.3438, 0.25, 0.125], ["Si", "4a", 0, 0, 0], ["O", "16e", 0.0151, 0.693, 0.3921]], "relaxed_in": "r²SCAN", "starting_structure": "a measured one from the Crystallography Open Database"}, "values": {"host_band_gap_eV": 4.74, "stable_charges": [1, 0, -2], "further_charges_may_be_stable": true, "transition_levels": [{"charges": "+1/0", "above_valence_band_eV": 1.22, "below_conduction_band_eV": 3.52}, {"charges": "0/-2", "above_valence_band_eV": 3.34, "below_conduction_band_eV": 1.4}]}, "ground_state": {"method": "r²SCAN", "program": "our DFT code", "energy_above_hull_meV_per_atom": 16, "magnetic_order": "none"}, "notes_on_the_results": {"notes": ["VASP then ran HSE06 on five of the defect's structures and on the perfect cell, with the atoms held. Those are the states that were stable in r²SCAN or might become so, and the hybrid hasn't tested any other charge. The valence-band top is the perfect cell's highest level, moved by r²SCAN's step from its k-point to the true top, and the gap of 4.7 eV is HSE06's by our DFT code.", "The study in r²SCAN has these doubts. At a charge of +2, but for the move of the valence-band top to HSE06's, holes are bound hardly more deeply than in the perfect crystal, if at all, and may lie on the host. So that charge isn't counted. Whether a charge more positive than +1 is stable isn't known, since that turns on an energy that this method can't give. The hybrid ran only on its structures, so a level beside a charge of +2 isn't settled here either.", "As the Fermi level rises through the gap, the defect's charge goes from +1 to 0, then −2. (+1/0) lies 1.22 eV above the valence-band top and 3.52 eV below the conduction-band bottom. (0/−2) lies 3.34 eV above the valence-band top and 1.40 eV below the conduction-band bottom. It takes more than one electron at once (negative U), and there the charge −1 lies 0.39 eV higher.", "Counting from the valence-band top, the study from r²SCAN's energies, in the same gap, has (+2/+1) at 0.22 eV; (+1/0) at 1.38 eV; (0/−2) at 3.23 eV. Not all of that study's levels are settled.", "At a charge of −2, it has 2 Si at 1.80 Å and 2 Zn at 2.05 Å. At a charge of 0, it has 1 O at 1.46 Å and 1 Si at 1.66 Å, and one O atom has moved 0.8 Å away from it. At a charge of +1, with one unpaired electron and 73% of the atoms' spin on two O, it has 1 O at 1.36 Å.", "At a charge of +1, HSE06 leaves a force of 1.2 eV/Å, net of any in the perfect cell, on an atom, so that state might gain up to some tenths of an eV by relaxing.", "HSE06 often makes so wide a gap too narrow, by a few tenths of an eV or, in the widest, by over 2 eV, so levels may lie further from one edge or both than is given, and one just inside the true gap may be missed.", "The remaining notes are on the crystal's structure and ground state.", "The crystal lies 16 meV per atom above another structure of this formula, a measured one (COD 9007627) in space group R-3."]}, "run_times": {"this_property": ["Our DFT code, r²SCAN single point (14 atoms, 4×4×4 k-mesh): 8 s on 4 vCPUs (AMD EPYC).", "Our DFT code, HSE06 single point with band energies (14 atoms, 32 k-points, bands at 1 k-point): 18 s on 16 vCPUs (AMD EPYC).", "Our DFT code, r²SCAN single point with band energies (14 atoms, 5×5×5 k-mesh, bands at 4 k-points): 11 s on 4 vCPUs (AMD EPYC).", "Our DFT code, r²SCAN DFPT Γ-point phonons, permittivity and Born charges with their ground state (14 atoms, 4×4×4 k-mesh, further k-points of its own for the field's response): 22 s on 16 vCPUs (AMD EPYC).", "pydefect, finite-size charge corrections, 20 runs: 2 to 3 s each on 4 vCPUs (Intel Xeon), summing to 47 s.", "Its runs, timed or not, include those on the perfect crystal, and the semilocal search for the defect's structures."]}}